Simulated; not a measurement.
{"property": "adsorption energy", "adsorbate": "SiH3(NSi2H6)", "adsorbate_name": "trisilylamine", "adsorbate_formula": "H9NSi3", "surface": "bare monoclinic HfO₂(-111)", "series": ["Adsorption of the monoaminosilanes on bare monoclinic HfO₂(-111), changing the amino group", "Adsorption of SiH3(NSi2H6) on bare oxides, changing the oxide", "Adsorption of SiH3(NSi2H6) on monoclinic HfO₂(-111), changing how the surface is ended"], "definition": "The energy of the slab with one adsorbate, less those of the relaxed clean slab and the free adsorbate, so that a negative one means binding. It has no zero-point, thermal or spin–orbit term.", "method": "Plane-wave PAW DFT, with a dipole correction and Gaussian smearing of 0.01 eV, extrapolated to none. r²SCAN+rVV10 relaxed the slabs at a cutoff of 570 eV with the Γ point. rev-vdW-DF2, RPBE-D3, HSE06-D3 and ωB97M-V are self-consistent single points on those structures, at 510 eV (570 for ωB97M-V). D3 is the dftd3 library's, with zero damping for RPBE and Becke–Johnson damping for HSE06. The free adsorbate is in a box, at Γ, relaxed from a conformer that the learned potential OrbMol chose. The DFT code's cutoffs are the middle of a smooth edge, and its single points have its search for lower electronic states. The slab's runs have no spin, and that with the adsorbate was tested for a magnetic state.", "slab": "The slab was cut from the bulk crystal, with 3 trilayers, of which the lowest is held. Its back is bare and relaxed. Its cell has 72 O and 36 Hf, and one adsorbate on one side, which is 0.76 per nm².", "search": "The learned potential PET-MAD with D3 and another learned potential proposed poses from 240 starts and 48 further moves. DFT took a few steps in 13 trials, and went on to relax 5. The search was for the whole molecule, and didn't look for its reactions, whose products may lie much lower. Starts were put in contact, so a barrier may lie between the gas and a structure here.", "known_errors": "Against 25 measured energies of small molecules on bare MgO, TiO₂ and ZnO, r²SCAN+rVV10 passed our check. It missed them by 0.12 eV on average (20% of their mean), always binding too strongly, and changes between like cases by 0.08 eV (23%). The other methods' errors in the energies were 9% in rev-vdW-DF2, 17% in RPBE-D3, 24% in HSE06-D3 and 19% in ωB97M-V. None of those adsorbates had Si, so this case counts as unchecked. In 76 adsorptions of molecules on silicon and, less often, its oxide and nitride, mostly weak ones, the mean differences from our values corrected to CCSD(T) were 8% (0.05 eV) for r²SCAN+rVV10, 10% for rev-vdW-DF2, 12% for ωB97M-V, 15% for RPBE-D3 and 17% for HSE06-D3. In 70 random cases, two searches that were at least as thorough as this one differed by over 0.05 eV in five (by up to 1.2 eV, or about 50%), and in a sixth only one of them found a minimum with the molecule whole. So a lower structure is missed in a few per cent or more. In 25 cases, 1.3 to 2 times the area moved the energy by 0.02 eV on average (1%), and 0.19 at most. In 27 cases on nine crystalline faces, a slab half as thick again moved it by 0.01 eV on average (1%) and 0.08 at most, but on rutile TiO₂(110) the thickness moved it by up to 0.3 eV (12%).", "adsorption_energy_eV": {"r²SCAN+rVV10": -1.86, "rev-vdW-DF2": -1.43, "RPBE-D3": -1.28, "HSE06-D3": -2.2, "ωB97M-V": -1.98}, "agreement": "The 5 functionals agree on the sign. They span 0.92 eV, or 49% of r²SCAN+rVV10's value.", "lower_product_from_another_start": {"about": "So in r²SCAN+rVV10 the whole adsorbate is at best metastable. The barrier to this wasn't calculated and may be high, and other products may lie lower.", "binding": "It is split into SiH3 (bonded to the surface's O) and H6NSi2 (bonded to the surface's Hf). Within the adsorbate 1 Si–N bond opened.", "energy_from_the_same_zero_eV": {"r²SCAN+rVV10": -2.66, "rev-vdW-DF2": -2.24, "RPBE-D3": -2.15, "HSE06-D3": -2.92, "ωB97M-V": -2.78}}, "log10_of_the_desorption_rate_per_s": {"about": "Only an estimate, which takes the binding energy for the barrier. Its prefactor of 1e16 per second is assumed, and could be off by two or three powers of ten. Each 0.1 eV of error in the energy is about another, and r²SCAN+rVV10 mostly binds too strongly, so the true rate is probably higher, and may lie outside the range. A reaction may come first.", "150 °C": {"r²SCAN+rVV10": -6, "range_over_the_functionals": [-10, 1]}, "300 °C": {"r²SCAN+rVV10": 0, "range_over_the_functionals": [-3, 5]}}, "in_r²SCAN+rVV10": {"geometry": {"about": "A bond here is a distance within 0.4 Å of the sum of two covalent radii, or 0.3 Å with H.", "binding": "1 of its Si is bonded to 1 O of the surface; its N is bonded to 1 Hf of the surface; 2 of its H are each bonded to 1 Hf of the surface.", "bonds_to_the_surface": {"adsorbate Si (which had bonds to 3 H and 1 N) to surface O (which had bonds to 2 Hf)": {"ang": [1.67], "bond_index_ICOBI": [0.7]}, "adsorbate N (which had bonds to 3 Si) to surface Hf (which had bonds to 6 O)": {"ang": [2.43], "bond_index_ICOBI": [0.37]}, "adsorbate H (which had bonds to 1 Si) to surface Hf (which had bonds to 6 O)": {"ang": [2.12, 2.17], "bond_index_ICOBI": [0.28, 0.12]}}, "height_of_its_lowest_N_over_the_outermost_O_ang": 1.02, "its_most_changed_bonds_free_and_adsorbed_ang": {"Si–H": [[1.484, 1.728], [1.484, 1.513], [1.484, 1.503], [1.485, 1.469]], "Si–N": [[1.733, 1.884], [1.733, 1.789], [1.733, 1.772]]}, "angles_free_and_adsorbed_deg": {"at its bonded N": [[120.0, 120.0, 120.0], [106.4, 109.0, 113.2]]}, "largest_move_in_the_slab_but_for_H_ang": {"O": 0.36}, "shortest_distance_to_its_periodic_images_ang": 7.15}, "parts_of_the_energy_eV": {"straining_the_slab": 1.21, "straining_the_adsorbate": 2.75, "joining_the_two_in_those_shapes": -5.82}, "rVV10's_term_within_the_whole_eV": -0.65, "bader_charges_e": {"net_on_the_adsorbate's_atoms": 0.18, "at_its_closest_bonds_before_and_after": {"adsorbate Si (which had bonds to 3 H and 1 N)": [2.91, 3.0], "surface O (which had bonds to 2 Hf)": [-1.25, -1.52], "adsorbate N (which had bonds to 3 Si)": [-2.41, -2.34], "adsorbate H (which had bonds to 1 Si)": [-0.7, -0.66]}}, "dipole_of_the_free_adsorbate_debye": 0.01, "shift_of_the_vacuum_level_on_adsorption_eV": -0.03, "other_relaxed_structures": [{"binding": "Its N is bonded to 1 Hf of the surface; 1 of its Si is bonded to 1 O of the surface; 2 of its H are each bonded to 1 Hf of the surface.", "closest_bonds": ["adsorbate N (which had bonds to 3 Si) to surface Hf (which had bonds to 6 O), 2.33 Å", "adsorbate Si (which had bonds to 3 H and 1 N) to surface O (which had bonds to 2 Hf), 1.72 Å"], "energy_from_the_same_zero_eV": -1.73}, {"binding": "1 of its Si is bonded to 1 O of the surface; 4 of its H are each bonded to 1 Hf of the surface.", "closest_bonds": ["adsorbate Si (which had bonds to 3 H and 1 N) to surface O (which had bonds to 2 Hf), 1.73 Å", "adsorbate H (which had bonds to 1 Si) to surface Hf (which had bonds to 6 O), 2.13 Å"], "energy_from_the_same_zero_eV": -1.59}], "structure": {"about": "In Å, from the slab's nearest atom, with z along the outward normal.", "cell_ang": [[11.87, 0.0, 0.0], [-4.945, 11.033, 0.0], [0.0, 0.0, 30.0]], "adsorbate": ["Si 0.44 0.99 1.27", "H -1.15 1.60 1.00", "H -0.01 0.75 2.67", "H 1.86 0.47 1.38", "Si 2.67 3.04 1.79", "N 1.09 2.74 1.00", "Si -0.06 3.89 1.71", "H 3.63 1.94 1.85", "H 3.27 4.30 1.23", "H 2.32 3.43 3.19", "H -0.55 3.39 3.01", "H 0.59 5.21 1.84", "H -1.30 4.09 0.91"], "nearest_atoms_of_the_slab": ["O 0.00 0.00 0.00", "Hf -1.78 0.90 -0.90", "Hf -1.70 4.27 -1.22", "Hf 1.45 3.03 -1.38", "Hf 4.54 4.53 -0.91", "O -2.90 2.74 -0.53", "O -0.53 2.45 -1.31", "O 3.43 2.57 -0.67", "O 2.76 -1.01 -0.55", "O 0.33 4.81 -1.15", "O 3.41 6.43 -0.49", "O 0.47 7.30 -0.03", "O -2.28 6.35 -0.60", "O 6.06 3.66 -0.02", "Hf 3.95 0.57 -1.20", "O 1.88 1.03 -1.97", "Hf 0.97 -0.94 -1.60", "O 2.67 4.59 -2.13", "O -2.91 -1.03 -0.54", "Hf 1.55 6.48 -1.46", "O -3.71 4.74 -1.98", "O -0.82 -0.08 -2.45", "O 5.82 6.20 -0.98"]}}, "orbital_levels_from_the_vacuum_eV": {"about": "A thin slab's edges differ from a thick crystal's, and may be those of either face. An empty level within 1.2 eV of the vacuum is left out.", "r²SCAN+rVV10": {"clean_slab_over_the_whole_zone": {"highest_filled": -6.84, "lowest_empty": -2.36}, "free_adsorbate": {"highest_filled": -6.68}, "clean_slab_on_the_mesh": {"highest_filled": -6.86, "lowest_empty": -2.3}, "with_the_adsorbate_on_the_mesh": {"highest_filled": -6.39, "lowest_empty": -2.29, "shares_of_those_on_the_adsorbate": [0.78, 0.01]}}, "HSE06": {"clean_slab_over_the_whole_zone": {"highest_filled": -7.52, "lowest_empty": -1.91}, "free_adsorbate": {"highest_filled": -7.3}, "with_the_adsorbate_on_the_mesh": {"highest_filled": -6.88, "lowest_empty": -1.83, "shares_of_those_on_the_adsorbate": [0.8, 0.01]}}}, "runs_below": "They are those on the slab with its adsorbate, and any that ran out of memory. The references' had like inputs, and are left out with their warnings. The first steps were stopped after six on purpose, which the DFT code can call a failure.", "run_times": ["relaxations with a learned potential, and not DFT (121 atoms): 27 s on one shared H100.", "search for poses with the learned potential PET-MAD-S 1.6.0 and D3 (121 atoms): 1,904 s on 16 vCPUs (AMD EPYC).", "r²SCAN+rVV10 first steps from several poses in the DFT code, 4 runs (121 atoms): 310 to 749 s each on 8 vCPUs (AMD EPYC).", "r²SCAN+rVV10 relaxation, 4 runs (121 atoms): 72 to 225 s each on 8 vCPUs (AMD EPYC).", "r²SCAN+rVV10 single point, 2 runs (121 atoms): 234 to 439 s each on 8 vCPUs (AMD EPYC).", "run in the DFT code that needed more memory, 2 runs: 282 to 344 s each on 8 vCPUs (AMD EPYC).", "r²SCAN+rVV10 single point, 2 runs (121 atoms): 154 to 194 s each on 16 vCPUs (AMD EPYC).", "rev-vdW-DF2 and RPBE single points, 2 runs (121 atoms): 48 to 50 s each on 8 vCPUs (AMD EPYC).", "HSE06 single point, 2 runs (121 atoms): 16 to 21 s each on one H200.", "ωB97M-V single point, 2 runs (121 atoms): 31 to 37 s each on one H200."]}